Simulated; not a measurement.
{"formula": "Pr2Ti2O7", "space_group": "P2_1", "property": "elastic stiffness", "method": {"name": "r²SCAN, from the stresses under strains of about 1% with the atoms relaxed, at 0 K", "program": "our DFT code", "known_error": "In our tests of r²SCAN on semiconductors and insulators without moments, the bulk modulus was typically 6% from the measured one (167 crystals), and the shear modulus 4%, mostly too high (57)."}, "notes": ["The constants are the independent ones, in Voigt's notation, with x along a and y in the plane of a and b.", "The first three moduli are a polycrystal's, as Hill's means of Reuss's and Voigt's bounds, and they give the sound speeds and the Debye temperature. The hydrostatic bulk modulus is a single crystal's, in the limit of zero pressure. The minimum conductivity is Cahill's estimate of what vibrations alone would carry in the same solid fully disordered, at high temperature, and isn't the crystal's.", "An elastically stable crystal can still have unstable vibrations.", "With 4f held in the core, any softening from those electrons' order or their response to a strain is left out. In our tests on 19 such crystals of trivalent lanthanides, eight of them elements, the bulk modulus was typically 4% from the measured one.", "The remaining notes are on the crystal's structure and ground state.", "Pr is calculated as trivalent, with its 4f electrons held in the core, so their moment and levels are left out. Its PAW file is pslibrary's, regenerated with an added f projector that was set by agreement with VASP.", "Pr's filled 4f level can really lie above the anions' bands, and narrow the gap greatly.", "The gap in r²SCAN is usually too narrow, unless a real 4f level lies inside it."], "caution": "The crystal's structure or ground state is in some doubt; see the notes after the results.", "values": {"bulk_modulus_GPa": 155, "shear_modulus_GPa": 76.3, "young_modulus_GPa": 197, "poisson_ratio": 0.29, "elastically_stable": true, "elastic_constants_GPa": {"C11": 311, "C12": 149, "C13": 111, "C22": 267, "C23": 80.5, "C33": 198, "C44": 50.5, "C55": 81.6, "C66": 124, "C15": 1.0, "C25": 1.0, "C35": 0.0, "C46": 1.3}, "density_g_per_cm3": 5.87, "hydrostatic_bulk_modulus_GPa": 149, "bulk_modulus_bounds_GPa": [149, 162], "shear_modulus_bounds_GPa": [72.5, 80.2], "universal_anisotropy_index": 0.62, "bulk_over_shear_modulus": 2.04, "young_moduli_along_x_y_z_GPa": [203, 191, 154], "linear_compressibilities_along_x_y_z_per_TPa": [0.87, 2.15, 3.69], "longitudinal_sound_speed_km_per_s": 6.62, "transverse_sound_speed_km_per_s": 3.61, "mean_sound_speed_km_per_s": 4.02, "debye_temperature_K": 515, "minimum_lattice_thermal_conductivity_W_per_m_K": 1.4}, "structure": {"cell": {"a": 7.717, "b": 5.527, "c": 13.125, "beta": 98.52}, "sites": [["Pr", "2a", 0.1461, 0, 0.0742], ["Pr", "2a", 0.2285, 0.5979, 0.408], ["Pr", "2a", 0.2806, 0.1073, 0.6185], ["Pr", "2a", 0.3503, 0.565, 0.8824], ["Ti", "2a", 0.0316, 0.5932, 0.6194], ["Ti", "2a", 0.0737, 0.0652, 0.8207], ["Ti", "2a", 0.4154, 0.5583, 0.1743], ["Ti", "2a", 0.4722, 0.0951, 0.3783], ["O", "2a", 0.0248, 0.9064, 0.6844], ["O", "2a", 0.0396, 0.3387, 0.5181], ["O", "2a", 0.0796, 0.8008, 0.906], ["O", "2a", 0.1125, 0.3954, 0.7264], ["O", "2a", 0.1286, 0.2824, 0.9282], ["O", "2a", 0.1741, 0.6538, 0.1958], ["O", "2a", 0.2231, 0.0474, 0.392], ["O", "2a", 0.273, 0.6786, 0.5928], ["O", "2a", 0.3272, 0.0083, 0.8065], ["O", "2a", 0.3754, 0.2801, 0.1099], ["O", "2a", 0.4089, 0.7673, 0.0597], ["O", "2a", 0.4343, 0.4108, 0.3174], ["O", "2a", 0.4702, 0.3388, 0.5201], ["O", "2a", 0.4993, 0.9007, 0.2705]], "relaxed_in": "r²SCAN", "starting_structure": "a calculated one from the Materials Project"}, "ground_state": {"method": "r²SCAN", "program": "our DFT code", "energy_above_hull_meV_per_atom": 0, "magnetic_order_without_4f_moments": "none"}, "notes_on_the_results": {"notes": ["The remaining notes are on the crystal's structure and ground state.", "Learned potentials relaxed some other structures of this formula and put them higher, and DFT didn't calculate them, so one may still be lower."]}, "run_times": {"this_property": ["Our DFT code, r²SCAN relaxation in a fixed cell for the elastic constants, 2 runs (44 atoms, 36 k-points): 7 s (7 steps) and 8 s (8 steps) on one H100 GPU.", "Our DFT code, r²SCAN relaxation in a fixed cell for the elastic constants, 3 runs (44 atoms, 36 k-points): from 1.9 min (3 steps) to 11 min (6 steps) on 4 vCPUs, summing to 17 min.", "Our DFT code, r²SCAN relaxation in a fixed cell for the elastic constants, 4 runs (44 atoms, 36 k-points): from 60 s (6 steps) to 1.9 min (7 steps) on 16 vCPUs, summing to 5.9 min.", "Together these used 2.7 vCPU-hours and 14 s of an H100."]}}